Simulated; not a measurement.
{"formula": "AuGeSb2", "space_group": "I-42d", "property": "Mössbauer parameters", "of": {"nucleus": "197Au"}, "method": {"name": "r²SCAN+rVV10", "program": "dft", "known_error": "Those of linear gold(I) were 11 to 38% too small, and those of square-planar gold(III) up to 1.9 mm/s off, most of all where the measured one is near zero."}, "notes": ["Spin–orbit coupling is left out, which can move the gradients at and beside Au and Sb. In our tests it moved some heavy elements' by next to nothing, and Bi's in Bi₂Se₃ by over half.", "The line was fitted to shifts from −1.47 to +2.45 mm/s, so one outside that range may be further off."], "structure": {"cell": {"a": 6.211, "c": 11.985}, "sites": [["Au", "4a", 0, 0, 0], ["Ge", "4b", 0, 0, 0.5], ["Sb", "8d", 0.2481, 0.25, 0.125]], "relaxed_in": "r²SCAN+rVV10", "starting_structure": "a calculated one from the Alexandria database"}, "values": {"sites": {"Au": {"isomer_shift_mm_per_s": null, "quadrupole_splitting_mm_per_s": 0.87, "Vzz_1e21_V_per_m2": 8.22, "asymmetry": 0, "Vzz_axis": "along c"}}}, "ground_state": {"method": "r²SCAN+rVV10", "program": "dft", "energy_above_hull_meV_per_atom": 130, "magnetic_order": "none"}, "notes_on_the_results": {"notes": ["The parameters are for atoms at rest. Velocities are for the γ ray of 77.3 keV. The splitting has the sign of eQVzz, for the ground level's tabulated quadrupole moment Q of +547 mb (Stone, IAEA, INDC(NDS)-0833, 2021).", "At Au the isomer shift comes out as +2.70 mm/s.", "By Löwdin's projections in the DFT code, Au's d orbitals hold 9.65 electrons, and dxy + dx²−y² − (dxz + dyz)/2 − dz² is −0.02, with z along the axis of Vzz. These counts move charge from anions to cations, so they compare only between sites with like neighbours, and to about 0.03 electron. A positive imbalance makes Vzz more positive, but uneven p orbitals, which aren't counted, often outweigh it.", "The isomer shift is against a source in Pt, from the density at the nucleus by a straight line that is fitted to the measured shifts of 12 sites. It misses those by nearly a fifth of their range, so the shift isn't given as a value."]}, "run_times": {"this_property": ["r²SCAN+rVV10 single point with electric field gradients (8 atoms, 2,025 k-points): 3.3 min on 4 vCPUs (Intel Xeon).", "r²SCAN+rVV10 single point with electric field gradients on a coarser k-mesh as a check (8 atoms, 800 k-points): 72 s on 4 vCPUs (Intel Xeon).", "r²SCAN+rVV10 single point (8 atoms, 432 k-points): 50 s on 4 vCPUs (Intel Xeon).", "Together these used 21 vCPU-minutes."]}}